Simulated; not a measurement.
{"formula": "Na4Ag2BiP", "space_group": "Amm2", "property": "vacancy", "of": {"defect": "Na vacancy", "site": ["Na", "4d", 0, 0.171, 0], "charge": 0}, "method": {"name": "r²SCAN supercell, relaxed in a fixed cell", "program": "dft", "known_error": "In 25 pure metals the vacancy's energy was 0.3 eV from the measured one on average and up to 1.1 eV off, and five vacancies other than O's in compounds with a gap were 0.2 to 1.1 eV too low; no alloy or metallic compound was checked, and of magnetic compounds only two oxides, whose O vacancies were 0.3 and 0.9 eV too high."}, "notes": ["It is in a supercell of 64 atoms that repeats every 11.8 Å.", "In the compound the chemical potential of Na is at most its element's, and wherever it is lower, the vacancy costs less by as much.", "This functional tends to spread holes that may really be localised, with a distortion and a deep level, and no starting structure was made to localise a single one.", "Only the neutral defect was calculated, though in a crystal with a gap a charged one may cost less.", "An element's sites are numbered in the order in which the structure lists them.", "The values leave out spin–orbit coupling.", "The remaining notes are on the crystal's structure and ground state.", "With spin–orbit coupling a gap in r²SCAN is usually too narrow, so it needn't be nearer the real one than the gap without."], "caution": "Some of these results are doubtful; see the notes after them.", "structure": {"cell": {"a": 5.655, "b": 9.04, "c": 7.658}, "sites": [["Na", "4d", 0, 0.171, 0], ["Na", "4e", 0.5, 0.1844, 0.2889], ["Ag", "4c", 0.2517, 0, 0.6805], ["Bi", "2a", 0, 0, 0.3683], ["P", "2b", 0.5, 0, 0.9422]], "relaxed_in": "r²SCAN", "starting_structure": "a calculated one from the Open Quantum Materials Database"}, "values": {"formation_energy_with_its_atom_put_in_its_element_eV": 1.58, "the_same_with_no_atom_moved_eV": 1.82, "element_as": "bcc Na (space group Im-3m)", "change_of_net_moment_muB": null}, "ground_state": {"method": "r²SCAN", "program": "dft", "energy_above_hull_meV_per_atom": 18, "magnetic_order": "none"}, "notes_on_the_results": {"notes": ["Of the sites that DFT relaxed, the cheapest is Na1.", "Relaxing moves the nearest atoms: 5 Na by 0.14 to 0.48 Å inwards; 2 Bi by 0.01 Å inwards on average; 4 Ag by 0.05 Å outwards; 2 P by 0.13 Å outwards.", "It has no moment in this cell, where both spins share an odd number of electrons equally, though a lone vacancy would have at least one unpaired. The crystal's gap in r²SCAN is 0.90 eV, and the vacancy leaves 1.0 holes in the valence band or near it. Electrons or holes crowd the band of so small a cell, and an estimate of that, 0.10 eV, has been taken off the energy. Even so, the vacancy's energy can lie 0.5 eV from a lone one's.", "A learned potential (PET-OMat) gave DFT its first guesses, and found no other low minimum by pushing the atoms around this vacancy. From the undistorted crystal, DFT reached the same energy. Also relaxed: Na2, 0.16 eV higher (its largest move is Na's 0.57 Å).", "The remaining notes are on the crystal's structure and ground state.", "At its size, the gap in r²SCAN is typically 20 to 40% too narrow, by our tests, and can be under half the real one."]}, "run_times": {"this_property": ["The learned potential PET-OMat, relaxations of a supercell with a vacancy (63 atoms, 2 defect positions): 51 s on 16 vCPUs (AMD EPYC).", "r²SCAN relaxation in a fixed cell, 5 runs (9 k-points): from 45 s (63 atoms, 5 steps) to 82 s (63 atoms, 4 steps) on 16 vCPUs (Intel Xeon), summing to 4.9 min.", "r²SCAN single point, 11 runs (63 atoms): from 53 s (9 k-points) to 2.8 min (9 k-points, spin-polarised) on 16 vCPUs (Intel Xeon), summing to 20 min.", "r²SCAN single point (8 atoms, 72 k-points): 13 s on 4 vCPUs (Intel Xeon).", "Together these used 6.8 vCPU-hours.", "Its runs, timed or not, include those on the perfect crystal, but not any shared ones behind its element's energy."]}}